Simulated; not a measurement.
{"property": "migration barrier, by several methods", "host": "TiO2", "host_structure": "anatase", "defect": "interstitial Ni", "charge": 2, "unpaired_electrons": 2, "definition": "The highest point of the lowest path that was found on which the guest can travel without end in at least one direction, counted from the defect's lowest form (a form is a relaxed local minimum), at a fixed charge and spin. As for diffusion in equilibrium, the path needn't pass through that form, though a guest that starts there has to get out of it first. The guest may take a host atom's site while that atom stays beside it (within 3.3 Å for the lowest form, unless the path has a lower one, and about 4.7 Å on the way, or 0.3 Å more in the larger cell). It leaves out the energy to form the defect, and any trapping at others. That path is r²SCAN's, for travel in all three dimensions. A rough first look in r²SCAN tried the charges +2, +1 and 0, and set aside 0, for which it had no lowest form that held its carriers. This one was taken as the lowest of the rest over part of the gap. It needn't be the stable one at a given Fermi level.", "in_every_method": "The structures are r²SCAN's, in fixed supercells on the host's r²SCAN lattice, and the other methods' values are at those. A method shares the doubts of those that it builds on. There is no zero-point, thermal or spin–orbit term, and the two functionals have no added dispersion term. The number of unpaired electrons is held. A charged cell has a uniform background, and no correction, which would nearly cancel in a barrier.", "check_against_measurements": "The only measured barriers of interstitials in oxides were of H, Li and He in TiO₂, SnO₂ and In₂O₃. The methods agreed far better with each other than with those. The search can miss a lower form or path, which no later method would mend, and a measured barrier can include trapping or be along a harder direction.", "methods": [{"method": "r²SCAN", "program": "dft", "how": "Plane-wave PAW DFT, on the host's r²SCAN lattice, with the supercell fixed and all atoms free. Forms were relaxed from many starts and joined by climbing-image elastic bands, in r²SCAN at 420 eV, in 96 sites with one mean-value k-point. The search then went on from its low forms and hops in 216 sites with one mean-value k-point. In all it took 160 relaxations and 93 bands in r²SCAN. r²SCAN's barrier is from single points on the deciding structures, at 520 eV with 2×2×2 k-points. Those runs were made earlier, and aren't among the times below.", "known_error": "It missed 5 measured barriers in oxides by 0.42 eV on average (at worst 1.16 too low).", "barrier_eV": 0.65}, {"method": "HSE06", "program": "dft", "how": "r²SCAN's value, plus the change from r²SCAN to HSE06 in self-consistent single points, in 96 sites at 520 eV with one mean-value k-point.", "known_error": "It missed 5 measured barriers in oxides by 0.44 eV on average (at worst 1.17 too low).", "barrier_eV": 0.68}, {"method": "RPA+ on r²SCAN's orbitals", "program": "dft", "how": "r²SCAN's value, plus the change from r²SCAN to exact exchange with random-phase correlation and a local short-range correction, evaluated once on r²SCAN's orbitals. That is for the whole cell of 96 sites at 500 eV, without the cores' correlation, at the one k-point (½, ½, 0).", "known_error": "It missed 5 measured barriers in oxides by 0.47 eV on average (at worst 1.16 too low). Another k-point moved its change by up to 0.24 eV in a test with a small gap, and by 0.03 or less in four others.", "barrier_eV": 0.66, "each_run_with_its_scf": ["34.4 minutes on 32 vCPUs, with 34 GiB", "33.6 minutes on 32 vCPUs, with 34 GiB"]}, {"method": "RPA+ on HSE06's orbitals", "program": "dft", "how": "HSE06's value, plus the change from HSE06 to exact exchange with random-phase correlation and a local short-range correction, evaluated once on HSE06's orbitals. That is for the whole cell of 96 sites at 500 eV, without the cores' correlation, at the one k-point (½, ½, 0).", "known_error": "It missed 5 measured barriers in oxides by 0.47 eV on average (at worst 1.16 too low). Other k-points moved its change by up to 0.05 eV in five hops in Si and Ge.", "barrier_eV": 0.69, "each_run_with_its_scf": ["66.9 minutes on 60 vCPUs, with 45 GiB", "61.8 minutes on 60 vCPUs, with 45 GiB"]}, {"method": "CCSD(T) embedded in RPA+", "program": "dft", "how": "The value in RPA+ on HSE06's orbitals, plus the change when coupled cluster with singles, doubles and perturbative triples replaces it for 56 electrons on and around 1 Ni and 5 O, in the same cell and at the same k-point. It keeps about 8 to 11 virtual natural orbitals for each occupied one, with an MP2 correction for more. The rest of the crystal stays in RPA+.", "known_error": "It missed 5 measured barriers in oxides by 0.46 eV on average (at worst 1.13 too low). A larger region or more virtual orbitals moved it by up to 0.03 eV in five simple closed-shell hops.", "barrier_eV": 0.7, "each_run_with_its_scf_and_rpa": ["129.8 minutes on 60 vCPUs, with 81 GiB", "158.4 minutes on 60 vCPUs, with 92 GiB"]}], "warnings_in_those_runs": {"correlation_precision": "With these settings, the correlated method runs partly below double precision."}, "structures": {"about": "r²SCAN's places in the smaller cell, in Å, of the atoms near the change, at the minimum and then at the saddle, where like atoms are paired by nearness. The saddle needn't lie beside the minimum, so the arrows needn't show a single hop, and an atom's periodic image may be nearer to the guest than the place that is shown. A star marks CCSD(T)'s region.", "unit_cell_ang": [[3.778, 0.0, 0.0], [0.0, 3.778, 0.0], [0.0, 0.0, 9.583]], "supercell_ang": [[-7.556, -7.556, 0.0], [7.556, -7.556, 0.0], [0.0, 7.556, 9.583]], "atoms": ["Ni* 0.00 0.00 0.00 → -0.46 -0.09 0.41", "O* -1.81 0.00 -0.80 → -1.87 -0.01 -0.90", "O* 0.00 -1.95 -0.11 → -0.01 -1.90 -0.09", "O* 0.00 1.95 -0.11 → -0.03 1.80 -0.05", "O* 0.00 0.00 2.08 → 0.12 0.01 2.28", "O* 1.81 0.00 -0.80 → 1.79 -0.02 -0.84", "O -1.89 -1.95 1.50 → -1.84 -1.69 1.45", "Ti 0.00 -1.97 1.95 → 0.06 -2.02 2.02", "Ti -1.98 -1.99 -0.48 → -1.99 -2.04 -0.55", "O -1.89 1.95 1.50 → -1.88 1.88 1.52", "Ti 0.00 1.97 1.95 → 0.03 2.02 2.01", "Ti -1.98 1.99 -0.48 → -1.98 2.00 -0.51", "Ti 1.98 1.99 -0.48 → 1.92 1.91 -0.48", "Ti 1.98 -1.99 -0.48 → 1.93 -1.94 -0.49", "O 1.89 1.94 1.50 → 1.89 2.00 1.51", "O 1.89 -1.95 1.50 → 1.89 -1.96 1.51", "O 0.00 0.00 -3.22 → -0.01 -0.01 -3.25"]}, "run_times": ["r²SCAN single point, in the DFT code, 2 runs (97 atoms): 22 to 30 s each on 16 vCPUs (Intel Xeon).", "HSE06 single point, in the DFT code, 2 runs (97 atoms): 184 to 274 s each on 16 vCPUs (Intel Xeon).", "RPA+ single point on r²SCAN's orbitals, in the DFT code, 2 runs (97 atoms): 2,016 to 2,063 s each on 32 vCPUs (AMD EPYC).", "RPA+ single point on HSE06's orbitals, in the DFT code, 2 runs (97 atoms): 3,708 to 4,017 s each on 60 vCPUs (Intel Xeon).", "CCSD(T) within RPA+ single point on HSE06's orbitals, in the DFT code, 2 runs (97 atoms): 7,788 to 9,504 s each on 60 vCPUs (Intel Xeon)."]}